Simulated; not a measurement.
{"formula": "BaAl2SiS6", "space_group": "P1", "property": "lattice thermal conductivity", "of": {"temperature_K": 600}, "method": {"name": "the phonons' Boltzmann equation with three-phonon, four-phonon and isotope scattering, and wave-like tunnelling between branches, on forces from r²SCAN", "program": "The DFT code, phono3py 4.13 and FourPhonon 1.3, with our own scripts for the force constants", "known_error": "In our test of r²SCAN near 300 K on 7 crystals with such strongly damped phonons, it was typically a factor of 1.4 from the measured value, and mostly too low."}, "notes": ["The crystal is taken as perfectly ordered, and any mixing of its elements on one kind of site, as in a solid solution, would usually lower the conductivity, and greatly if their masses differ widely.", "The conductivity is a mean over directions, for the perfect lattice as it is at 0 K, whether or not that survives to this temperature.", "The force constants were fitted to the forces in 296 randomly displaced supercells, with Born charges found by perturbation theory with r²SCAN.", "The strongest bonds set the cubic forces' share, which says little of a loosely held atom.", "The carriers' medians are weighted by the heat that each mode carries, and that of the free path needn't be the product of the other two. These medians follow whichever modes still carry the heat, so more scattering can raise them.", "Branches are counted from the lowest at each wavevector.", "The phonons' mesh has 891 wavevectors, and a listed mode's share of the heat is that of all its equivalent wavevectors together. The modes nearest Γ also stand for the longer waves that the mesh misses, so their shares, and those of the lowest frequencies, depend on the mesh. The four-phonon rates are sampled at random, so the lifetime and share of a mode that is scattered mostly that way can be far off.", "Tunnelling between branches is in the conductivity, and is left out of the shares of the heat and of the medians.", "Wavevectors q are in the reciprocal axes of the conventional cell.", "The remaining notes are on the crystal's structure and ground state.", "The gap in r²SCAN is typically 20 to 30% too narrow, by our tests."], "caution": "Some of these results are doubtful; see the notes after them.", "structure": {"cell": {"a": 6.157, "b": 6.241, "c": 6.398, "alpha": 99.28, "beta": 103.82, "gamma": 98.17}, "sites": [["Ba", "1a", 0, 0, 0], ["Al", "1a", 0.5247, 0.3865, 0.8238], ["Al", "1a", 0.7869, 0.5255, 0.4163], ["Si", "1a", 0.3699, 0.8133, 0.556], ["S", "1a", 0.1092, 0.5936, 0.2998], ["S", "1a", 0.2458, 0.1172, 0.5817], ["S", "1a", 0.4219, 0.7231, 0.8681], ["S", "1a", 0.5653, 0.2629, 0.1372], ["S", "1a", 0.6788, 0.858, 0.4637], ["S", "1a", 0.8582, 0.4332, 0.7454]], "relaxed_in": "r²SCAN", "starting_structure": "a guess, made by putting other elements into another crystal's structure, and relaxing or resizing it with learned potentials"}, "values": {"conductivity_W_per_m_K": 0.75, "conductivity_by_axis_W_per_m_K": {"a": 0.74, "b": 0.78, "c": 0.71}, "principal_conductivities_W_per_m_K": [0.68, 0.74, 0.83], "isotopically_pure_conductivity_W_per_m_K": 0.76, "conductivity_in_100_nm_grains_W_per_m_K": 0.69, "conductivity_by_axis_within_one_100_nm_grain_W_per_m_K": {"a": 0.67, "b": 0.72, "c": 0.65}, "frequency_below_which_heat_is_carried_in_100_nm_grains_cm-1": {"50%": 54, "90%": 348}, "percent_of_heat_by_the_lowest_three_branches_in_100_nm_grains": 52, "lattice_thermal_diffusivity_mm2_per_s": 0.44, "isochoric_heat_capacity_MJ_per_m3_K": 1.71, "heat_carriers": {"median_free_path_nm": 4.3, "median_speed_km_per_s": 2.0, "median_lifetime_ps": 2.1, "percent_of_heat_capacity_that_carries_half_the_heat": 0.92}, "frequency_below_which_heat_is_carried_cm-1": {"50%": 42, "90%": 253}, "percent_of_heat_by_frequency_cm-1": {"0 to 50": 54, "50 to 100": 12, "100 to 150": 6, "150 to 200": 10, "200 to 250": 7, "250 to 300": 0, "300 to 350": 1, "350 to 400": 1, "400 to 450": 2, "450 to 500": 2, "over 500": 4}, "percent_of_heat_by_branch": {"1": 19, "2": 18, "3": 21, "4": 4, "5": 4, "6": 2, "7 to 30": 33}, "modes_that_carry_the_most_heat": [{"branch": 3, "at": "q = (1/11, 0, 0)", "equivalent_wavevectors": 2, "frequency_cm-1": 25, "speed_km_per_s": 4.7, "lifetime_ps": 12, "percent_of_heat": 3.1}, {"branch": 3, "at": "q = (0, 0, 1/9)", "equivalent_wavevectors": 2, "frequency_cm-1": 29, "speed_km_per_s": 4.5, "lifetime_ps": 9.7, "percent_of_heat": 2.9}, {"branch": 3, "at": "q = (0, 1/9, 0)", "equivalent_wavevectors": 2, "frequency_cm-1": 30, "speed_km_per_s": 4.6, "lifetime_ps": 8.5, "percent_of_heat": 2.7}, {"branch": 2, "at": "q = (1/11, 0, −1/9)", "equivalent_wavevectors": 2, "frequency_cm-1": 21, "speed_km_per_s": 3.1, "lifetime_ps": 14, "percent_of_heat": 1.9}, {"branch": 3, "at": "q = (1/11, 0, −1/9)", "equivalent_wavevectors": 2, "frequency_cm-1": 28, "speed_km_per_s": 4.1, "lifetime_ps": 8.3, "percent_of_heat": 1.9}, {"branch": 2, "at": "q = (1/11, 0, 0)", "equivalent_wavevectors": 2, "frequency_cm-1": 14, "speed_km_per_s": 3.3, "lifetime_ps": 12, "percent_of_heat": 1.6}, {"branch": 1, "at": "q = (1/11, 0, 0)", "equivalent_wavevectors": 2, "frequency_cm-1": 11, "speed_km_per_s": 2.3, "lifetime_ps": 22, "percent_of_heat": 1.4}, {"branch": 3, "at": "q = (0, 1/9, −1/9)", "equivalent_wavevectors": 2, "frequency_cm-1": 35, "speed_km_per_s": 4.3, "lifetime_ps": 5.4, "percent_of_heat": 1.4}], "heat_capacity_weighted_anharmonic_linewidth_percent_of_frequency": 4.9, "cubic_forces_at_classical_thermal_displacements_percent_of_harmonic": 23, "four_phonon_percent_of_heat_carrying_phonons_scattering": 20, "tunnelling_percent_of_conductivity": 31}, "ground_state": {"method": "r²SCAN", "program": "dft", "energy_above_hull_meV_per_atom": 0, "magnetic_order": "none"}, "notes_on_the_results": {"notes": ["The direction of the lowest principal value lies 42° from the normal to a and b.", "The conductivity would be 19% higher without four-phonon scattering, and unchanged in the relaxation-time approximation.", "Our own correction for the longest sound waves, which phono3py's mesh samples poorly, gives 10% of the conductivity.", "The grains' walls are taken to scatter every phonon. The conductivity in grains includes 0.23 W/(m K) of tunnelling, which was calculated again with the walls' scattering added to the modes' widths. The values by axis within one grain include tunnelling.", "Tunnelling isn't calculated again for the mean values without four-phonon scattering and with one isotope of each element, but is held at 0.23 W/(m K).", "By the fitted force constants, the lowest optical mode at Γ is 59 cm⁻¹, moving the atoms mostly along b, with 66% of its kinetic energy on Ba and 24% on S; and the lowest mode of the waves that double the cell, at q = (0, 0, 1/2), is 36 cm⁻¹, moving the atoms mostly along a, with 64% of its kinetic energy on Ba and 25% on S. Under 40 cm⁻¹ the fit can be off by tens of cm⁻¹, and can hide a weak instability. A mode can be low because its atoms are heavy, so these shares needn't show which atom is held most loosely.", "At 600 K its phonons are strongly damped. Heat then also shifts their frequencies, which is left out, and can change the value by a third or more.", "A separate calculation of its harmonic spectrum, by frozen waves, found no imaginary mode at its own wavevectors."]}, "run_times": {"this_property": ["Drawing of randomly displaced supercells: 2 s on 4 vCPUs (AMD EPYC).", "r²SCAN single point, 204 runs: from 4 s (50 atoms, 6 k-points) to 17 s (50 atoms, 16 k-points) on 16 vCPUs, summing to 28 min.", "r²SCAN single point, 96 runs: from 7 s (30 atoms, 2×2×2 k-mesh) to 17 s (30 atoms, 12 k-points) on 4 vCPUs (AMD EPYC), summing to 21 min.", "r²SCAN DFPT permittivity and Born charges with their ground state (10 atoms, 48 k-points, further k-points of its own for the field's response): 14 s on 16 vCPUs (AMD EPYC).", "phono3py and FourPhonon, phonon Boltzmann transport with three-phonon scattering and randomly sampled four-phonon processes, after a fit of force constants to given forces (10 atoms, 891 three-phonon q-points): 17 min on 16 vCPUs (Intel Xeon).", "Together these used 13 vCPU-hours."]}}